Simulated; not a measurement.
{"formula": "HoVO4", "space_group": "I4_1/amd", "property": "relaxed structure and ground state", "method": {"name": "LAK", "program": "VASP 6.6.1", "in_general": "The crystal is relaxed with density functional theory in VASP, a plane-wave PAW code, using LAK, a meta-GGA functional, with spin. DFT starts from a learned potential's guess (PET-MAD or PET-OMat) where that lies near the starting structure, and from the starting structure too where the guess goes far. A few collinear magnetic orders are tried wherever a moment survives, and the relaxation keeps the starting symmetry unless such an order lowers it. All this is at 0 K, for perfectly ordered crystals, without zero-point energy, spin–orbit coupling, a Hubbard U or long-range dispersion forces. VASP gives the energies, forces and stresses, and our own optimiser moves the atoms and the cell, with the stress corrected for the finite cutoff.", "caveats": ["Holding 4f in the core can leave false steps in formation energy against La and Lu, which keep it in the valence. We haven't measured them in LAK. A frozen 4f shell overstates the lanthanides' contraction. In our r²SCAN tests against measured cells, insulators' volumes were typically 2% too large with Pr or Nd and 1 to 2% too small with Dy to Tm, against 0.5% too large with Y, La or Lu.", "Our PAW files hold the 4f electrons of Ho in the core, as those of a trivalent ion, so its 4f moments and levels are left out unless a method treats that shell by name."]}, "notes": ["Ho is calculated as trivalent, with its 4f electrons held in the core, so their moment and levels are left out.", "Holding 4f in the core can leave false steps in formation energy against La and Lu, which keep it in the valence. We haven't measured them in LAK. A frozen 4f shell overstates the lanthanides' contraction. In our r²SCAN tests against measured cells, insulators' volumes were typically 2% too large with Pr or Nd and 1 to 2% too small with Dy to Tm, against 0.5% too large with Y, La or Lu."], "structure": {"origin_choice": 2, "cell": {"a": 7.125, "c": 6.319}, "sites": [["Ho", "4a", 0, 0.75, 0.125], ["V", "4b", 0, 0.25, 0.375], ["O", "16h", 0, 0.0652, 0.2012]], "relaxed_in": "LAK", "starting_structure": "a measured one from the Crystallography Open Database", "before_relaxation": {"space_group": "I4_1/amd", "origin_choice": 2, "cell": {"a": 7.121, "c": 6.293}, "sites": [["Ho", "4a", 0, 0.75, 0.125], ["V", "4b", 0, 0.25, 0.375], ["O", "16h", 0, 0.064, 0.203]]}}, "values": {"volume_Å3_per_atom": 13.37, "density_g_per_cm3": 5.79, "formation_energy_eV_per_atom": -3.332, "band_gap_eV": 3.39, "least_direct_gap_eV": 3.39, "magnetic_order_without_4f_moments": "none"}, "measured": ["Measured at an unlisted temperature: a = 7.121 Å and c = 6.293 Å (Fuess and Kallel, Journal of Solid State Chemistry 5, 11, 1972; COD 1526061). The relaxed volume is 0.5% larger. In the measured cell, the relaxed fractional coordinates put every atom within 0.02 Å of its measured place."], "notes_on_the_results": {"notes": ["Relaxed HoVO₄: space group I4_1/amd, 12 atoms in the primitive cell, 13.37 Å³ per atom, 5.79 g/cm³", "Neighbours: Ho has 8 O (4 at 2.30 and 4 at 2.45 Å) [distorted HoO₈ triangular dodecahedron]. V has 4 O at 1.71 Å [VO₄ tetrahedron, angles 100 to 114°]. O has 1 V at 1.71 Å and 2 Ho at 2.30 and 2.45 Å. The shortest Ho–V distance is 3.16 Å, Ho–Ho 3.90 Å and V–V 3.90 Å.", "Formation energy: −3.332 eV per atom, from hcp Ho (space group P6_3/mmc, with weak ferromagnetic 5d moments in LAK), bcc V (space group Im-3m, antiferromagnetic in LAK, unlike the real metal) and O₂ molecules.", "Magnetism: no moments survive from a start with parallel spins. Ho's 4f moment is left out, since its 4f electrons are held in the core.", "Band gap (LAK): 3.39 eV, direct, at Γ."]}, "run_times": {"this_calculation": ["VASP, LAK single point, 2 runs (12 atoms): 1.7 min (5×5×5 k-mesh) and 2.3 min (3×3×3 k-mesh, spin-polarised, light settings) on 4 vCPUs (Intel Xeon).", "The learned potential PET-OMat, finite-difference Hessian to precondition DFT's relaxation (12 atoms): 9 s on 4 vCPUs (AMD EPYC).", "VASP, LAK relaxation (12 atoms, 3×3×3 k-mesh, 3 steps): 3.1 min on 4 vCPUs (Intel Xeon).", "VASP, LAK single point with band energies (12 atoms, 4×4×4 k-mesh, bands at 64 k-points): 6.2 min on 4 vCPUs (Intel Xeon).", "Together these used 54 vCPU-minutes."]}}